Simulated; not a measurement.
{"formula": "NaLi2Ba3H9", "space_group": "P-3m1", "property": "phonon spectrum", "method": {"name": "harmonic phonons by finite displacements in r²SCAN", "program": "The DFT code for the forces and phonopy 4.13 for the interpolation, with our own scripts for the force constants and sums", "known_error": "In our tests of r²SCAN on insulators without moments, the highest optical frequency at Γ, without any longitudinal shift, was typically 1.3% from the measured one (91 crystals) and the entropy at 298 K 1.2% (62), with nine in ten within about 6 and 4%, but one soft polar mode was 30% too low."}, "notes": ["The force constants are from frozen waves at 4 distinct wavevectors, on a superlattice that is at least 11 Å across.", "The LO–TO splitting is from Born charges and ε∞ found by perturbation theory with r²SCAN.", "The sums over the modes are given whether or not the crystal survives to each temperature, and leave out anharmonicity and thermal expansion.", "An instability between the calculated wavevectors could be missed, as could a weak one to a uniform strain.", "The Debye temperature is that of a Debye spectrum with the same mean frequency, and can lie far from the usual one, which rests on the sound waves.", "The dispersion's lines are in the reciprocal axes of the conventional cell, and run from Γ up to the wave that doubles the primitive cell. A point with * is interpolated, which is least sure for the lowest branches, and can make a real mode imaginary. At ζ = 0 the longitudinal modes have their shift for that direction.", "The remaining notes are on the crystal's structure and ground state.", "The gap in r²SCAN is typically 20 to 30% too narrow, by our tests."], "structure": {"cell": {"a": 5.757, "c": 7.065}, "sites": [["Na", "1a", 0, 0, 0], ["Li", "2d", "1/3", "2/3", 0.334], ["Ba", "1b", 0, 0, 0.5], ["Ba", "2d", "1/3", "2/3", 0.8263], ["H", "3f", 0.5, 0, 0.5], ["H", "6i", 0.1746, 0.8254, 0.1782]], "relaxed_in": "r²SCAN", "starting_structure": "a calculated one from the Alexandria database"}, "values": {"has_imaginary_modes": false, "highest_frequency_cm-1": 1179, "optical_frequencies_at_gamma_cm-1": [84, 87, 87, 88, 88, 93, 195, 195, 200, 298, 298, 302, 321, 321, 355, 418, 428, 482, 482, 517, 517, 544, 551, 551, 584, 584, 587, 700, 700, 745, 745, 812, 832, 832, 844, 954, 1009, 1009, 1058, 1058, 1139, 1174], "frequencies_at_zone_boundary_cm-1": {"M": [61, 69, 70, 73, 75, 92, 92, 100, 101, 202, 208, 212, 308, 312, 324, 324, 326, 330, 475, 490, 530, 543, 560, 579, 593, 644, 644, 647, 652, 668, 682, 694, 709, 827, 869, 889, 889, 895, 909, 1011, 1049, 1052, 1103, 1131, 1148], "A": [62, 62, 62, 62, 77, 88, 94, 94, 98, 200, 200, 205, 288, 288, 309, 345, 345, 357, 363, 363, 365, 493, 545, 545, 565, 565, 570, 636, 636, 657, 657, 738, 749, 749, 835, 835, 879, 920, 981, 1017, 1017, 1054, 1054, 1142, 1179], "L": [66, 69, 71, 74, 84, 87, 91, 98, 122, 204, 205, 209, 314, 317, 317, 320, 328, 339, 464, 486, 538, 558, 563, 564, 587, 590, 622, 630, 663, 689, 705, 707, 717, 836, 863, 875, 878, 916, 919, 1010, 1051, 1054, 1093, 1132, 1150]}, "dispersion_cm-1": {"(ζ, 0, 0)": {"ζ = 0": [0, 0, 0, 84, 87, 87, 88, 88, 93, 195, 200, 205, 298, 302, 313, 321, 321, 355, 418, 428, 482, 506, 517, 517, 544, 551, 583, 584, 587, 700, 700, 745, 745, 812, 826, 832, 844, 909, 954, 1009, 1009, 1058, 1090, 1139, 1174], "ζ = 1/4*": [47, 48, 71, 73, 78, 83, 91, 94, 100, 199, 205, 207, 303, 305, 317, 323, 330, 342, 458, 459, 516, 530, 535, 552, 570, 573, 586, 620, 632, 689, 698, 716, 738, 829, 839, 848, 860, 911, 936, 1010, 1029, 1054, 1099, 1131, 1165], "ζ = 1/2": [61, 69, 70, 73, 75, 92, 92, 100, 101, 202, 208, 212, 308, 312, 324, 324, 326, 330, 475, 490, 530, 543, 560, 579, 593, 644, 644, 647, 652, 668, 682, 694, 709, 827, 869, 889, 889, 895, 909, 1011, 1049, 1052, 1103, 1131, 1148]}, "(ζ, ζ, 0)": {"ζ = 0": [0, 0, 0, 84, 87, 87, 88, 88, 93, 195, 200, 205, 298, 302, 313, 321, 321, 355, 418, 428, 482, 506, 517, 517, 544, 551, 583, 584, 587, 700, 700, 745, 745, 812, 826, 832, 844, 909, 954, 1009, 1009, 1058, 1090, 1139, 1174], "ζ = 1/3*": [62, 62, 67, 80, 80, 89, 98, 98, 98, 207, 207, 211, 318, 318, 319, 325, 325, 326, 495, 495, 518, 591, 597, 597, 615, 628, 628, 637, 663, 663, 686, 701, 701, 833, 882, 882, 884, 890, 890, 1029, 1029, 1055, 1122, 1122, 1140], "ζ = 1/2": [61, 69, 70, 73, 75, 92, 92, 100, 101, 202, 208, 212, 308, 312, 324, 324, 326, 330, 475, 490, 530, 543, 560, 579, 593, 644, 644, 647, 652, 668, 682, 694, 709, 827, 869, 889, 889, 895, 909, 1011, 1049, 1052, 1103, 1131, 1148]}, "(0, 0, ζ)": {"ζ = 0": [0, 0, 0, 84, 87, 87, 88, 88, 94, 195, 195, 211, 298, 298, 319, 321, 321, 355, 418, 428, 482, 482, 517, 517, 551, 551, 584, 584, 587, 700, 700, 745, 745, 812, 830, 832, 832, 911, 982, 1009, 1009, 1058, 1058, 1152, 1174], "ζ = 1/4*": [35, 35, 51, 78, 78, 86, 92, 92, 97, 198, 198, 209, 294, 294, 314, 328, 328, 356, 381, 421, 421, 469, 534, 534, 564, 564, 580, 602, 602, 686, 686, 747, 747, 765, 833, 833, 865, 916, 981, 1013, 1013, 1056, 1056, 1147, 1177], "ζ = 1/2": [62, 62, 62, 62, 77, 88, 94, 94, 98, 200, 200, 205, 288, 288, 309, 345, 345, 357, 363, 363, 365, 493, 545, 545, 565, 565, 570, 636, 636, 657, 657, 738, 749, 749, 835, 835, 879, 920, 981, 1017, 1017, 1054, 1054, 1142, 1179]}}, "density_of_states": {"bin_width_cm-1": 100, "percent_of_modes": [18, 3, 7, 13, 4, 12, 12, 4, 9, 4, 8, 6]}, "mean_frequency_cm-1": 533, "mean_frequency_by_element_cm-1": {"Na": 217, "Li": 345, "Ba": 85, "H": 759}, "debye_temperature_of_the_mean_frequency_K": 1022, "widest_gap_cm-1": 76, "branch_groups": [{"branches": 9, "range_cm-1": [0, 122], "kinetic_energy_percent": {"Ba": 98}}, {"branches": 3, "range_cm-1": [195, 212], "kinetic_energy_percent": {"Na": 91}}, {"branches": 6, "range_cm-1": [288, 357], "kinetic_energy_percent": {"Li": 88}}, {"branches": 21, "range_cm-1": [363, 982], "kinetic_energy_percent": {"H": 97}}, {"branches": 6, "range_cm-1": [1009, 1179], "kinetic_energy_percent": {"H": 99}}], "zero_point_energy_meV_per_atom": 99.1, "vibrational_free_energy_meV_per_atom": {"50 K": 99, "100 K": 97, "200 K": 88, "298 K": 75, "600 K": 3, "1000 K": -142}, "vibrational_entropy_J_per_K_mol_atoms": {"50 K": 2.0, "100 K": 5.2, "200 K": 11.0, "298 K": 16.2, "600 K": 28.9, "1000 K": 40.3}, "isochoric_heat_capacity_J_per_K_mol_atoms": {"50 K": 3.4, "100 K": 6.2, "200 K": 11.0, "298 K": 14.9, "600 K": 21.1, "1000 K": 23.4}, "isochoric_specific_heat_at_298_K_J_per_g_K": 0.489, "mean_on_site_force_constant_N_per_m": {"Na": 77, "Li": 53, "Ba": 72, "H": 37}, "rms_displacement_along_one_axis_at_298_K_Å": {"Na": 0.101, "Li": 0.118, "Ba": 0.098, "H": 0.171}, "rms_displacement_along_one_axis_at_0_K_Å": {"Na": 0.061, "Li": 0.087, "Ba": 0.04, "H": 0.156}, "rms_displacement_by_axis_at_298_K_Å": {"Na": {"c": 0.1, "perpendicular to c": 0.102}, "Li": {"c": 0.118, "perpendicular to c": 0.118}, "Ba": {"c": 0.099, "perpendicular to c": 0.097}, "H": {"c": 0.172, "perpendicular to c": 0.171}}}, "ground_state": {"method": "r²SCAN", "program": "dft", "energy_above_hull_meV_per_atom": 9, "magnetic_order": "none"}, "notes_on_the_results": {"notes": ["The optical frequencies at Γ are without the shift of the longitudinal modes, which takes none above the highest.", "The zone's boundary is listed only where a wave doubles the cell. The softest mode there has 100% of its kinetic energy on Ba. Ba moves furthest."]}, "run_times": {"this_property": ["r²SCAN single point (15 atoms, 144 k-points): 5 s on 4 vCPUs (AMD EPYC).", "r²SCAN single point, 52 runs: from 5 s (15 atoms, 144 k-points) to 47 s (30 atoms, 72 k-points) on 16 vCPUs, summing to 14 min.", "r²SCAN DFPT permittivity and Born charges with their ground state (15 atoms, 4×4×4 k-mesh, further k-points of its own for the field's response): 7 s on 16 vCPUs (AMD EPYC).", "phonopy, phonon spectrum and thermal properties from given force constants (15 atoms): 4 s on 4 vCPUs (AMD EPYC).", "phonopy, phonon density of states from given force constants (15 atoms): 3 s on 4 vCPUs (AMD EPYC).", "phonopy, phonon dispersion from given force constants (15 atoms): 1 s on 4 vCPUs (AMD EPYC).", "Together these used 3.8 vCPU-hours."]}}